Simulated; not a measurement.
{"formula": "Zr2WCo3", "space_group": "R-3m", "property": "electric field gradients and quadrupole couplings", "method": {"name": "r²SCAN", "program": "dft", "known_error": "In our tests on 74 crystals, none a known magnet or with a U, 83 quadrupole couplings lay typically 10% from the measured ones, but small ones can be far off, and in four salts with nearly degenerate d orbitals Fe's Mössbauer splittings were mostly 1.6 to 3 times too large."}, "notes": ["The gradients are for atoms at rest. Vzz is the tensor's principal value of largest size. A coupling is the size of eQVzz/h, for the isotope's tabulated quadrupole moment Q (Stone, IAEA, INDC(NDS)-0833, 2021).", "Spin–orbit coupling is left out, which can move the gradients at and beside W. In our tests it moved some heavy elements' by next to nothing, and Bi's in Bi₂Se₃ by over half.", "We haven't compared a gradient at W with measurement, so the known error doesn't cover it.", "The gradients are those of the magnetic state, whose order, uneven filling of the orbitals or slight distortion can give a site a gradient or an asymmetry that the structure's symmetry forbids. Where it makes a site's atoms differ, the largest is given. An NQR line leaves out the hyperfine field of that order, which would split it.", "The remaining notes are on the crystal's structure and ground state.", "r²SCAN puts the magnetic metals Cr, Fe and Co too low in energy beside many of their compounds, so one that has been made can seem unstable, most of all where that element is among its competing phases.", "r²SCAN can give a metal moments that are too large, or that the real one lacks, and can choose the wrong order."], "caution": "Some of these results are doubtful; see the notes after them.", "structure": {"cell": {"a": 5.105, "c": 12.02}, "sites": [["Zr", "6c", 0, 0, 0.3714], ["W", "3a", 0, 0, 0], ["Co", "9d", 0.5, 0, 0.5]], "relaxed_in": "r²SCAN", "starting_structure": "a calculated one, made by putting other elements into a structure from the Materials Project or the Crystallography Open Database and relaxing it with the learned potential PET-OMat"}, "values": {"sites": {"Zr": {"Vzz_1e21_V_per_m2": 2.53, "asymmetry": 0.0, "isotope": "91Zr", "quadrupole_coupling_size_MHz": 10.8, "highest_NQR_line_MHz": 3.23}, "W": {"Vzz_1e21_V_per_m2": -1.87, "asymmetry": 0.0}, "Co": {"Vzz_1e21_V_per_m2": -1.64, "asymmetry": 0.4, "Vzz_axis": "at 57° to its shortest bond (to W)", "isotope": "59Co", "quadrupole_coupling_size_MHz": 16.6, "highest_NQR_line_MHz": 3.5}}}, "ground_state": {"method": "r²SCAN", "program": "dft", "energy_above_hull_meV_per_atom": 101, "magnetic_order": "antiferromagnetic"}, "notes_on_the_results": {"notes": ["By Löwdin's projections, Co's d orbitals hold 7.77 electrons, and dxy + dx²−y² − (dxz + dyz)/2 − dz² is −0.10, with z along the axis of Vzz. These counts move charge from anions to cations, so they compare only between sites with like neighbours, and to about 0.03 electron. A positive imbalance makes Vzz more positive, but uneven p orbitals, which aren't counted, often outweigh it.", "At Zr and W, a coarser mesh of k-points may change the gradient by up to a quarter, or by 0.04 × 10²¹ V/m² where it is small."]}, "run_times": {"this_property": ["r²SCAN single point with electric field gradients, 2 runs (12 atoms, spin-polarised): 47 s (500 k-points) and 99 s (1,323 k-points) on 16 vCPUs (AMD EPYC).", "r²SCAN single point (12 atoms, 500 k-points, spin-polarised): 55 s on 16 vCPUs (AMD EPYC).", "Together these used 54 vCPU-minutes."]}}